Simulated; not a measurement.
{"material": "amorphous SiO₂/largely crystalline HfO₂ with an oxide layer of 75% Ta and 25% Nb", "family": "dipole layers between amorphous silica and largely crystalline hafnia", "design": {"dopant": "Ta", "codopant": "Nb", "share": 25}, "added_cations_1e14_per_cm2": {"Nb": 1.81, "Ta": 5.44}, "method": "Learned potentials made this structure. NEP89 quenched the two films, and PET-MAD relaxed them, and then, with every mass set to 25 u, melted the middle of the stack at 5000 K, held it at 3200 K for 4.5 ps, cooled it to 1400 K in 9 ps and then to 100 K, and relaxed it. r²SCAN at 500 eV (PAW, Γ point, dipole correction) then relaxed it for up to 12 steps, towards 0.12 eV/Å. Atoms tagged 0 stayed where the potentials put them, and those tagged 2 moved as one body. The undoped stacks' and crystalline oxides' values were calculated beforehand in the DFT code, with the same PAW files. A threshold shift is the vacuum step of a blank, which is the same stack with a layer of HfO₂, less this stack's.", "check_against_measurements": "This method missed its check: for six elements, differences between mean shifts were 0.32 V off, where 0.25 was allowed and predicting no change gives 0.44. That supports a large change's direction, and not its size. The other quantities are unchecked. No measured shift was compared for Nb.", "limits": "There is no silicon channel, gate metal or fixed charge, and the layer was put at the interface by hand. The potentials have no explicit long-range electrostatics. PET-MAD's energies favour large dipoles more than r²SCAN's do, so it probably exaggerates differences between layers. The slab's free faces can set its gap. The melt's height is fixed by an assumed volume for each oxide, which the added thickness mostly repeats.", "note": "This is one small glass. Its step scatters from glass to glass by 0.6 to 1.2 V, depending on the layer, so only the mean of many is a prediction. A state's shares are as the DFT code divides it among the atoms, and another division would give other shares.", "zero_of_the_shifts": "The blank only adds HfO₂ to HfO₂, which should shift nothing, yet its vacuum step lies 0.26 ± 0.05 V from that of the stack with no layer, for an unknown cause. So the zero of these shifts is unsure by about that much, and those from the blank were mostly more negative than the measured ones. This layer's mean shift is negative from the blank and positive from the stack with no layer, so the calculation doesn't show which way it moves a threshold.", "threshold_shift_of_all_cells_V": {"mean": -0.196, "standard_error": 0.076, "cells": 127, "mean_from_the_stack_with_no_layer": 0.067}, "r2SCAN": {"vacuum_step_hafnia_less_silica_eV": -2.668, "slab_gap_eV": 2.55, "highest_filled_state_shares": {"Si": 0.04, "O": 0.95, "Hf": 0.0, "Ta": 0.01, "Nb": 0.0}, "lowest_empty_state_shares": {"Si": 0.0, "O": 0.32, "Hf": 0.06, "Ta": 0.03, "Nb": 0.59}, "threshold_shift_V": 1.195, "largest_force_left_eV_per_angstrom": 0.273, "dopants": {"Nb": {"effective_coordination_number": 5.24, "oxygen_bond_angstrom": 1.964, "share_of_its_oxygens_on_Si": 0.0, "share_of_its_oxygens_on_Hf": 0.67}, "Ta": {"effective_coordination_number": 4.86, "oxygen_bond_angstrom": 1.928, "share_of_its_oxygens_on_Si": 0.33, "share_of_its_oxygens_on_Hf": 0.56}}, "Si_O_Si_bridges": 43, "oxygens_on_one_Si": 11, "O_O_bonds": 0}, "structure_from_the_learned_potentials": {"cell_angstrom": [10.5, 10.5, 30.0], "elements": "Si Si O O O O O Si O O Si O O O Si O O O Si O O Si Si O O O O Si O O O O Si O Si O Si O Si O O O O O Si O Si Si Si O O Si Si O O O O O O Si O O O O O Si O Si Si O Si O O O O Hf O Hf Hf Hf O O O O O O Hf Hf Hf O O O Hf Hf Hf O O O O O Hf O O O O Hf Hf O O Hf O Hf O O O Hf Hf O O O Hf Hf O O Hf O Hf Hf O Hf O Hf O O O O O O O O O O O O O O Ta Ta O O O Ta Ta O O O O O Ta O Nb O Ta O O O Nb O O O O O", "tags": "0001110101000000110010010001101100011110110111111000000001011011000101102221221221121121121221121121222211112222121212121211112221221111111122221111111111111111111111111111", "positions_angstrom": [[7.484, 8.54, 6.404], [7.099, 0.85, 6.392], [1.597, 6.34, 6.061], [5.038, 0.794, 12.006], [3.398, 5.979, 17.185], [8.514, 0.008, 11.874], [4.735, 9.194, 9.07], [1.859, 8.806, 11.809], [6.748, 2.186, 5.526], [0.229, 1.241, 11.154], [2.865, 2.581, 6.529], [6.34, 3.605, 7.636], [8.898, 7.745, 6.45], [1.711, 3.65, 6.092], [1.023, 4.974, 6.703], [5.766, 0.5, 7.292], [2.422, 4.854, 12.751], [7.626, 5.094, 12.255], [5.43, 6.338, 6.167], [4.28, 2.982, 5.888], [6.737, 2.698, 11.402], [6.027, 9.98, 8.542], [9.657, 0.68, 8.222], [9.952, 4.405, 9.927], [5.428, 6.012, 7.782], [2.886, 7.628, 8.018], [1.308, 4.886, 8.305], [3.852, 4.883, 13.522], [1.285, 6.152, 10.632], [9.919, 5.189, 6.511], [6.392, 0.538, 9.76], [5.054, 4.591, 12.453], [6.574, 5.019, 8.419], [10.076, 2.051, 9.017], [5.82, 3.424, 6.095], [1.73, 3.177, 10.309], [5.686, 1.626, 10.739], [3.129, 2.812, 16.966], [1.38, 6.026, 12.244], [6.456, 7.503, 5.738], [2.885, 0.962, 10.612], [9.714, 4.488, 15.002], [7.07, 8.876, 7.952], [1.986, 7.46, 12.681], [6.392, 4.333, 11.528], [6.326, 4.9, 10.01], [10.019, 4.265, 16.557], [3.392, 0.751, 12.149], [9.884, 10.393, 10.991], [3.097, 2.569, 8.128], [2.08, 8.963, 5.932], [1.762, 10.338, 6.762], [2.645, 7.499, 6.414], [8.332, 1.097, 7.412], [2.472, 10.2, 8.206], [7.482, 9.965, 5.592], [10.321, 6.966, 8.462], [2.581, 8.64, 10.386], [4.007, 6.961, 5.724], [0.394, 5.621, 9.401], [2.745, 9.873, 12.666], [2.395, 1.121, 6.008], [9.491, 10.082, 9.42], [4.571, 2.662, 10.133], [0.201, 0.15, 7.092], [9.241, 6.435, 7.34], [7.943, 5.784, 8.032], [0.096, 2.811, 10.421], [3.154, 8.936, 8.94], [0.305, 9.187, 11.596], [2.995, 2.366, 9.737], [5.884, 4.93, 5.44], [5.747, 4.167, 22.544], [5.749, 7.667, 22.537], [8.274, 0.673, 22.738], [0.284, 7.866, 20.469], [8.271, 7.672, 22.735], [4.49, 0.667, 24.121], [5.602, 0.664, 20.345], [9.74, 4.169, 24.133], [3.02, 7.664, 22.728], [8.565, 7.105, 17.258], [1.71, 6.015, 20.82], [0.5, 0.68, 22.54], [1.377, 2.451, 20.799], [9.635, 9.394, 20.44], [4.492, 4.165, 24.127], [2.934, 9.529, 18.949], [0.117, 7.588, 16.946], [5.78, 2.419, 24.501], [8.359, 1.486, 16.89], [0.496, 4.167, 22.55], [9.74, 7.67, 24.122], [8.064, 5.688, 19.028], [0.396, 4.339, 20.452], [3.341, 2.413, 24.556], [6.644, 1.287, 18.663], [7.007, 0.271, 14.916], [0.532, 9.422, 24.484], [9.727, 6.217, 20.03], [1.908, 9.418, 23.017], [0.498, 7.666, 22.54], [3.024, 0.67, 22.731], [3.341, 9.415, 24.542], [6.991, 5.847, 20.876], [0.283, 0.529, 20.437], [5.597, 3.999, 20.49], [9.1, 3.857, 19.848], [8.59, 5.925, 24.555], [9.744, 0.671, 24.125], [5.751, 0.677, 22.542], [1.904, 2.417, 23.03], [6.486, 9.564, 17.36], [5.78, 9.418, 24.489], [4.266, 2.409, 20.548], [7.156, 5.92, 23.026], [8.062, 1.083, 13.448], [8.272, 4.17, 22.747], [9.393, 1.426, 19.38], [3.342, 5.92, 24.553], [5.508, 7.799, 20.486], [7.159, 9.422, 23.025], [1.581, 0.678, 18.854], [9.72, 0.796, 14.492], [6.608, 7.585, 16.872], [6.893, 2.38, 20.918], [4.489, 7.664, 24.116], [1.904, 5.914, 23.029], [8.593, 9.42, 24.553], [2.865, 2.325, 19.026], [0.53, 5.922, 24.501], [7.156, 2.421, 23.032], [1.714, 9.418, 20.842], [10.144, 9.651, 16.834], [6.762, 9.399, 20.868], [6.02, 5.578, 16.513], [4.124, 0.711, 18.7], [3.674, 7.567, 19.298], [6.402, 7.092, 18.781], [3.048, 1.809, 13.353], [8.592, 2.42, 24.56], [5.78, 5.918, 24.493], [0.532, 2.417, 24.504], [3.02, 4.166, 22.744], [3.856, 6.228, 14.393], [10.044, 3.263, 12.03], [8.12, 2.545, 18.621], [9.156, 4.384, 13.156], [10.407, 5.834, 12.853], [5.888, 2.765, 16.647], [1.124, 7.948, 18.627], [4.79, 4.224, 16.71], [10.242, 0.904, 16.231], [4.311, 4.21, 18.686], [4.549, 0.702, 15.717], [4.358, 9.51, 20.475], [7.976, 2.957, 13.799], [6.792, 4.071, 18.914], [3.168, 1.804, 15.281], [1.81, 4.24, 19.027], [3.117, 5.779, 19.288], [0.299, 5.562, 17.116], [3.373, 7.418, 15.89], [3.992, 3.783, 14.834], [5.176, 8.023, 15.599], [8.628, 4.186, 17.443], [6.365, 0.724, 16.597], [4.375, 5.705, 20.69], [0.17, 2.774, 16.807], [3.235, 8.894, 17.105], [1.499, 7.612, 15.538], [1.648, 0.856, 15.713]]}, "structure_after_r2SCAN": {"cell_angstrom": [10.5, 10.5, 30.0], "elements": "Si Si O O O O O Si O O Si O O O Si O O O Si O O Si Si O O O O Si O O O O Si O Si O Si O Si O O O O O Si O Si Si Si O O Si Si O O O O O O Si O O O O O Si O Si Si O Si O O O O Hf O Hf Hf Hf O O O O O O Hf Hf Hf O O O Hf Hf Hf O O O O O Hf O O O O Hf Hf O O Hf O Hf O O O Hf Hf O O O Hf Hf O O Hf O Hf Hf O Hf O Hf O O O O O O O O O O O O O O Ta Ta O O O Ta Ta O O O O O Ta O Nb O Ta O O O Nb O O O O O", "tags": "0001110101000000110010010001101100011110110111111000000001011011000101102221221221121121121221121121222211112222121212121211112221221111111122221111111111111111111111111111", "positions_angstrom": [[7.484, 8.54, 6.404], [7.099, 0.85, 6.392], [1.597, 6.34, 6.061], [5.082, 0.771, 11.973], [3.607, 6.176, 16.964], [8.593, 0.137, 11.806], [4.735, 9.194, 9.07], [1.887, 8.862, 11.81], [6.748, 2.186, 5.526], [0.4, 1.204, 11.091], [2.865, 2.581, 6.529], [6.34, 3.605, 7.636], [8.898, 7.745, 6.45], [1.711, 3.65, 6.092], [1.023, 4.974, 6.703], [5.766, 0.5, 7.292], [2.512, 4.928, 12.66], [7.721, 5.172, 12.173], [5.43, 6.338, 6.167], [4.28, 2.982, 5.888], [6.802, 2.676, 11.48], [6.027, 9.98, 8.542], [9.657, 0.68, 8.222], [10.065, 4.413, 10.069], [5.428, 6.012, 7.782], [2.886, 7.628, 8.018], [1.308, 4.886, 8.305], [3.951, 4.989, 13.39], [1.382, 6.228, 10.558], [9.919, 5.189, 6.511], [6.432, 0.552, 9.742], [5.143, 4.641, 12.36], [6.574, 5.019, 8.419], [10.076, 2.051, 9.017], [5.82, 3.424, 6.095], [1.783, 3.178, 10.339], [5.733, 1.622, 10.734], [3.313, 2.984, 16.801], [1.472, 6.089, 12.158], [6.456, 7.503, 5.738], [2.971, 0.954, 10.542], [10.211, 4.308, 14.787], [7.07, 8.876, 7.952], [2.037, 7.509, 12.661], [6.492, 4.356, 11.512], [6.381, 4.857, 9.995], [10.272, 4.346, 16.387], [3.443, 0.784, 12.091], [9.956, 10.405, 10.962], [3.097, 2.569, 8.128], [2.08, 8.963, 5.932], [1.762, 10.338, 6.762], [2.645, 7.499, 6.414], [8.332, 1.097, 7.412], [2.472, 10.2, 8.206], [7.482, 9.965, 5.592], [10.321, 6.966, 8.462], [2.602, 8.671, 10.397], [4.007, 6.961, 5.724], [0.43, 5.644, 9.403], [2.755, 9.947, 12.664], [2.395, 1.121, 6.008], [9.538, 10.074, 9.409], [4.638, 2.689, 10.142], [0.201, 0.15, 7.092], [9.241, 6.435, 7.34], [7.943, 5.784, 8.032], [0.152, 2.766, 10.398], [3.154, 8.936, 8.94], [0.32, 9.189, 11.616], [3.055, 2.386, 9.729], [5.884, 4.93, 5.44], [5.961, 4.334, 22.295], [5.963, 7.835, 22.288], [8.488, 0.841, 22.489], [0.498, 8.017, 20.23], [8.486, 7.839, 22.486], [4.704, 0.834, 23.872], [5.823, 0.849, 20.084], [9.954, 4.337, 23.884], [3.234, 7.831, 22.479], [8.782, 7.252, 16.998], [1.918, 6.193, 20.587], [0.714, 0.847, 22.29], [1.569, 2.616, 20.55], [9.85, 9.536, 20.188], [4.706, 4.332, 23.877], [3.155, 9.691, 18.741], [0.323, 7.738, 16.724], [5.994, 2.586, 24.252], [8.528, 1.631, 16.632], [0.71, 4.335, 22.301], [9.954, 7.838, 23.873], [8.295, 5.846, 18.724], [0.622, 4.515, 20.197], [3.555, 2.58, 24.306], [6.838, 1.5, 18.404], [7.17, 0.607, 14.623], [0.746, 9.589, 24.235], [9.928, 6.388, 19.776], [2.123, 9.585, 22.768], [0.712, 7.833, 22.29], [3.238, 0.838, 22.481], [3.556, 9.582, 24.293], [7.196, 6.013, 20.61], [0.464, 0.682, 20.192], [5.835, 4.174, 20.24], [9.365, 4.04, 19.504], [8.805, 6.092, 24.305], [9.958, 0.838, 23.875], [5.965, 0.845, 22.293], [2.118, 2.585, 22.78], [6.73, 9.746, 17.064], [5.994, 9.586, 24.239], [4.479, 2.594, 20.297], [7.37, 6.087, 22.777], [8.247, 1.488, 13.185], [8.486, 4.338, 22.498], [9.523, 1.556, 19.213], [3.556, 6.087, 24.303], [5.756, 7.976, 20.23], [7.373, 9.589, 22.776], [1.774, 0.812, 18.635], [9.871, 1.08, 14.295], [6.842, 7.774, 16.6], [7.091, 2.555, 20.7], [4.703, 7.832, 23.867], [2.118, 6.082, 22.78], [8.807, 9.588, 24.304], [3.045, 2.47, 18.81], [0.745, 6.089, 24.251], [7.37, 2.588, 22.782], [1.927, 9.569, 20.61], [10.304, 9.79, 16.584], [6.994, 9.569, 20.614], [6.233, 5.75, 16.288], [4.324, 0.876, 18.478], [3.918, 7.742, 19.09], [6.626, 7.278, 18.508], [3.135, 1.942, 13.201], [8.806, 2.587, 24.311], [5.994, 6.086, 24.244], [0.746, 2.584, 24.254], [3.235, 4.334, 22.495], [4.043, 6.359, 14.201], [9.715, 2.985, 12.008], [8.37, 2.708, 18.313], [9.239, 4.425, 13.082], [10.488, 5.842, 12.717], [6.056, 2.942, 16.397], [1.348, 8.088, 18.39], [4.99, 4.419, 16.503], [10.405, 1.058, 16.029], [4.564, 4.424, 18.456], [4.692, 0.834, 15.52], [4.594, 9.687, 20.249], [7.965, 3.295, 13.957], [7.036, 4.216, 18.663], [3.33, 1.969, 15.117], [2.062, 4.42, 18.816], [3.346, 5.96, 19.06], [0.496, 5.694, 16.906], [3.58, 7.604, 15.66], [4.099, 3.917, 14.684], [5.379, 8.184, 15.355], [8.784, 4.382, 17.103], [6.531, 0.915, 16.319], [4.57, 5.853, 20.479], [0.292, 2.858, 16.915], [3.469, 9.051, 16.904], [1.701, 7.788, 15.34], [1.801, 1.044, 15.561]]}, "run_times": ["melt and quench of 2 cells with the learned potential PET-MAD, 64 runs (172 atoms): 3,466 to 6,627 s each on 4 vCPUs (AMD EPYC, Intel Xeon).", "r²SCAN relaxation, 128 runs (172 atoms): 137 to 808 s each on 16 vCPUs (AMD EPYC, Intel Xeon).", "HSE06 single point, 4 runs (172 atoms): 474 to 618 s each on 16 vCPUs (AMD EPYC)."]}